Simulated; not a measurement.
{"formula": "BaPmAgTe3", "space_group": "Cmcm", "property": "refractive index and optical absorption", "method": {"name": "r²SCAN+rVV10 by independent particles, moved to HSE06's gap, without excitons, local fields, phonons or spin–orbit coupling", "program": "our DFT code", "known_error": "We have no test with 4f electrons held in the core, and in our tests on 54 other crystals with direct gaps over 1.2 eV, it missed the refractive index measured below the gap by 3% on average."}, "notes": ["If p, d or f levels of Te form a band edge, spin–orbit coupling mixes them, which can brighten a weak or forbidden transition, though not one that parity forbids, and can shrink the spread between polarisations. The 4f electrons of Pm are held in the core, so every transition from or to them is missing, and the real crystal can absorb light below these onsets.", "The onsets share the error of HSE06's gap. In our tests on 80 compounds of Cu or Ag, HSE06 missed the measured gap by 0.35 eV on average, and was usually too narrow.", "Coordinates of k are in the reciprocal axes of the conventional cell.", "The remaining notes are on the crystal's structure and ground state.", "Pm is calculated as trivalent, with its 4f electrons held in the core, so their moment and levels are left out. Its PAW file is pslibrary's, regenerated with an added f projector that was set by agreement with VASP.", "r²SCAN+rVV10 puts Cu's and Ag's filled d levels too high, so such a compound's gap is typically 0.6 to 1.1 eV too narrow, and can close.", "With spin–orbit coupling a gap in r²SCAN+rVV10 is usually too narrow, so it needn't be nearer the real one than the gap without.", "The ground state's values with spin–orbit coupling are our DFT code's without it, plus the changes that VASP finds in r²SCAN, since our DFT code can't add it with our PAW files that hold 4f electrons in the core."], "caution": "Some of these results are doubtful; see the notes after them.", "values": {"refractive_index_at_long_wavelengths": 2.84, "electronic_permittivity": 8.04, "refractive_index_at_589_nm": 3.25, "refractive_index_at_589_nm_by_polarisation": {"along a": 3.26, "along b": 3.23, "along c": 3.26}, "birefringence_at_long_wavelengths": 0.071, "birefringence_at_589_nm": 0.033, "abbe_number": null, "onset_of_direct_absorption_at_1_per_μm_eV": 1.7, "onset_above_band_gap_eV": 0.4, "onset_of_direct_absorption_at_10_per_μm_eV": 2.87, "direct_absorption_at_589_nm_per_μm": 2.0, "efficiency_of_an_ideal_solar_cell_0.5_μm_thick_by_direct_absorption_percent": 18.7}, "structure": {"cell": {"a": 4.544, "b": 15.039, "c": 11.569}, "sites": [["Ag", "4c", 0, 0.4699, 0.25], ["Ba", "4c", 0, 0.7541, 0.25], ["Pm", "4a", 0, 0, 0], ["Te", "4c", 0, 0.0812, 0.25], ["Te", "8f", 0, 0.3587, 0.0559]], "relaxed_in": "r²SCAN+rVV10", "starting_structure": "a guess, made by putting other elements into another crystal's structure, and relaxing or resizing it with learned potentials"}, "ground_state": {"method": "r²SCAN+rVV10", "program": "our DFT code", "energy_above_hull_meV_per_atom": 0, "magnetic_order_without_4f_moments": "none"}, "notes_on_the_results": {"notes": ["Every transition is moved up by 0.34 eV, which makes the least direct gap 1.60 eV, as in HSE06. The band gap in HSE06 is 1.31 eV, and without phonons nothing is absorbed between the two.", "The transition across r²SCAN+rVV10's least direct gap, at the zone-boundary point k = (0, 1, 0), is weak: its Kane energy 2|p|²/m is 0.03 eV, as a mean over polarisations (0.00 along a, 0.00 along b and 0.09 along c). The first transition at that point whose mean Kane energy is 1 eV or more lies 1.28 eV higher.", "Some polarisation reaches 1 per μm at 1.67 eV, and at 2.34 eV all of them do, a spread of 0.68 eV. By axis, it is first reached at 1.67 eV along a, 1.91 eV along b and 2.34 eV along c.", "Up to 9 eV, the mean ε₂, smoothed by 0.1 eV, has peaks of 13 at 3.4 eV and 12 at 4.4 eV.", "Light of 589 nm lies above the direct gap, so the index there is the real part of a complex one, which we haven't tested and which can change fast with the wavelength. The mean index rises by 0.3159 from 656 to 486 nm, for an Abbe number of 7.1, which doesn't count, since the crystal absorbs at or near those wavelengths.", "Sunlight (AM1.5G) offers 35.7 mA/cm² above the band gap of 1.31 eV, of which a film 500 nm thick on a mirror, with no reflection at its front, absorbs 20.4 by direct transitions. With only the radiative loss of a perfect absorber with that gap, a film's efficiency would be 18.7%.", "Spin–orbit coupling, which is left out, narrows the least direct gap by an estimated 0.18 eV, and may move the onsets by as much. The absorption at 589 nm could then be much stronger.", "The remaining notes are on the crystal's structure and ground state.", "The ground state's band edges weren't searched for again with spin–orbit coupling, so its gap with that may be too wide."]}, "run_times": {"this_property": ["Our DFT code, HSE06 single point with band energies (12 atoms, 48 k-points, bands at 1 k-point): 2.2 min on 32 vCPUs (Intel Xeon).", "Our DFT code, HSE06 single point (12 atoms, 48 k-points): 93 s on 32 vCPUs (Intel Xeon).", "Our DFT code, r²SCAN+rVV10 single point with independent-particle optics (12 atoms, 96 k-points, 177 bands, k·p interpolation between the k-points): 4.1 min on 4 vCPUs (Intel Xeon).", "Our DFT code, r²SCAN+rVV10 single point with independent-particle optics (12 atoms, 96 k-points, 1 k-point for the optics, 40 empty bands): 1.8 min on 4 vCPUs (Intel Xeon).", "Together these used 2.4 vCPU-hours."]}}